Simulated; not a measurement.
{"formula": "RbNiUSe3", "space_group": "Cmcm", "property": "band gap", "method": {"name": "HSE06, without phonons or spin–orbit coupling", "program": "dft", "known_error": "We have no test on such magnets, and in our tests on four magnetic dioxides of actinides HSE06 missed the measured gap by 0.3 eV on average."}, "notes": ["HSE06 can open a false gap in a magnetic chalcogenide, pnictide or intermetallic compound of V, Cr, Fe, Co or Ni that is really a metal, or make a real gap far too wide: in one of our tests three times the measured one.", "HSE06 with spin–orbit coupling isn't set up here for magnets.", "Spin–orbit coupling, which is left out, splits a partly filled f shell, and may change this gap markedly.", "Coordinates of k are in the reciprocal axes of the conventional cell.", "The remaining notes are on the crystal's structure and ground state.", "A partly filled 5f shell has several states in r²SCAN, and a calculation can end in one that is up to 0.1 eV per atom above the lowest, with another gap and another ranking of the magnetic orders.", "The ground state's moments on uranium are the spins alone, without the orbital moments that spin–orbit coupling brings. The real moments on uranium, and their order, may be quite different, or they may vanish.", "r²SCAN puts the filled 5f levels of uranium too high and the empty ones too low, which can close a gap, and then makes its magnetic order unreliable.", "Without a U, r²SCAN+rVV10 can turn an insulating sulfide or selenide with moments into a metal, as r²SCAN did GaV₄S₈ in our tests, though most such metals had no gap in HSE06 either.", "r²SCAN+rVV10 can give a metal moments that are too large, or that the real one lacks, and can choose the wrong order."], "caution": "The crystal's structure or ground state is in some doubt; see the notes after the results.", "values": {"band_gap_eV": 1.62, "gap_type": "direct", "valence_top_at": "zone-boundary point k = (0, 1, 0)", "conduction_bottom_at": "zone-boundary point k = (0, 1, 0)", "least_direct_gap_eV": 1.62, "band_gap_with_spin_orbit_eV": null}, "structure": {"cell": {"a": 4.018, "b": 14.953, "c": 10.625}, "sites": [["Rb", "4c", 0, 0.2591, 0.25], ["Ni", "4c", 0, 0.5333, 0.25], ["U", "4a", 0, 0, 0], ["Se", "4c", 0, 0.9434, 0.25], ["Se", "8f", 0, 0.3749, 0.5648]], "relaxed_in": "r²SCAN+rVV10", "starting_structure": "a calculated one from the Open Quantum Materials Database"}, "ground_state": {"method": "r²SCAN+rVV10", "program": "dft", "energy_above_hull_meV_per_atom": 0, "band_gap_eV": 0.0, "band_gap_with_spin_orbit_eV": 0.0, "magnetic_order": "ferrimagnetic", "kind_of_order_is_decided_in_this_method": false}, "notes_on_the_results": {"notes": ["Both edges belong to the majority spin.", "The structure was relaxed as a metal's, since r²SCAN+rVV10 leaves it no gap.", "The remaining notes are on the crystal's structure and ground state.", "The magnetic order is undecided, since the lowest states are too close to rank with confidence."]}, "run_times": {"this_property": ["HSE06 single point with band energies (12 atoms, 81 k-points, bands at 12 k-points, spin-polarised): 32 min on 16 vCPUs (AMD EPYC).", "HSE06 single point with band energies (12 atoms, 81 k-points, bands at 12 k-points, spin-polarised): 17 min on 32 vCPUs (Intel Xeon).", "PBEsol+U single point, 2 runs (12 atoms, 10 k-points, spin-polarised): 9 to 30 s each on 4 vCPUs (AMD EPYC).", "PBEsol+U search for the lowest filling of the orbitals (12 atoms, 10 k-points, spin-polarised, light settings): 1.7 min on 4 vCPUs (AMD EPYC).", "Together these used 18 vCPU-hours."]}}